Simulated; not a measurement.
{"formula": "Cr3SiB4", "space_group": "Pmmm", "property": "magnetic moments under pressure", "method": {"name": "r²SCAN, from cells of slightly less and more volume with the shape and atoms relaxed, at 0 K", "program": "dft", "known_error": "In our tests of r²SCAN on three strongly magnetic metals, the net moment's fall with pressure was within 12% of the measured one in two of them, but three times too small in YFe₂, and in 29 crystals whose d ln m/d ln V was 1 or more, another meta-GGA found no magnetic order in half, and typically differed by a factor of two in the rest."}, "notes": ["The remaining notes are on the crystal's structure and ground state.", "r²SCAN puts the magnetic metals Cr, Fe and Co too low in energy beside many of their compounds, so one that has been made can seem unstable, most of all where that element is among its competing phases.", "r²SCAN can give a metal moments that are too large, or that the real one lacks, and can choose the wrong order."], "values": {"log_moment_slope_with_log_volume": 2.51, "hydrostatic_bulk_modulus_GPa": 271}, "structure": {"cell": {"a": 2.947, "b": 2.927, "c": 7.747}, "sites": [["Cr", "1a", 0, 0, 0], ["Cr", "2r", 0, 0.5, 0.3144], ["Si", "1d", 0.5, 0, 0.5], ["B", "2s", 0.5, 0, 0.2287], ["B", "2t", 0.5, 0.5, 0.1111]], "relaxed_in": "r²SCAN", "starting_structure": "a calculated one from the Open Quantum Materials Database"}, "ground_state": {"method": "r²SCAN", "program": "dft", "energy_above_hull_meV_per_atom": 36, "magnetic_order": "antiferromagnetic"}, "notes_on_the_results": {"notes": ["With 2% less and more volume (steps of 0.02 in ln V), and the shape and atoms relaxed, in the same magnetic order, the pressure changes by +5.65 and −5.18 GPa, which is a bulk modulus of 271 GPa. Each 1% of volume changes a by 0.40%, b by 0.31% and c by 0.28%.", "The integral of the spin density's size, which is 0.28 μB per atom, changes by −4.99% when squeezed and by +5.06% when stretched, so d ln m/d ln V is 2.51."]}, "run_times": {"this_property": ["r²SCAN relaxation in a fixed cell, 6 runs (16 atoms, 650 k-points, spin-polarised): from 18 s (1 step) to 32 s (4 steps) on 16 vCPUs (AMD EPYC), summing to 2.5 min."]}}